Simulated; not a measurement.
{"formula": "Sr2Pd4Sb3P", "space_group": "P-4m2", "property": "optical response and colour of a metal", "method": {"name": "r²SCAN", "program": "dft", "known_error": "In our tests on 21 metals, its reflectance near 633 nm missed the measured one by 4 percentage points in the median, but by 19 to 28 in copper, TiN and AuAl₂, and in an earlier test by 38 in VN."}, "notes": ["The spectrum is that of independent particles, without local fields or spin–orbit coupling. The free electrons' damping isn't calculated, but taken as 0.1 eV. The transitions between bands are smeared by 0.1 eV, and their lifetimes, which would smooth peaks and dips, are left out.", "A reflectance is a flat surface's at normal incidence, and the colour is that of its mirror reflection in daylight. They and ε are means over polarisations. The film is free-standing and has that mean ε, and the sunlight is AM1.5G. The sphere is far smaller than the wavelength, and a value for a range is a mean over photon energy. The dip is the lowest clear local minimum from 390 to 750 nm, and its place is only rough.", "The lowest plasmon is taken as the first energy at which ε₁ rises through zero with an ε₂ under 2, or under 5 if that zero is sharp. The strongest peak of energy loss can lie far higher. Over 8 eV ε₁ often grazes zero, so the plasmon can be many eV wide, and another zero could have counted. Its energy hasn't been tested against measurement."], "structure": {"cell": {"a": 4.606, "c": 10.495}, "sites": [["Sr", "2g", 0, 0.5, 0.2549], ["Pd", "1a", 0, 0, 0], ["Pd", "1b", 0.5, 0.5, 0], ["Pd", "2g", 0, 0.5, 0.6145], ["Sb", "1c", 0.5, 0.5, 0.5], ["Sb", "2g", 0, 0.5, 0.8677], ["P", "1d", 0, 0, 0.5]], "relaxed_in": "r²SCAN", "starting_structure": "a calculated one from the Alexandria database"}, "values": {"unscreened_plasma_energy_of_free_electrons_eV": 3.99, "least_unscreened_plasma_energy_over_polarisations_eV": 2.35, "polarisation_of_plasmon_and_onset": "across c", "lowest_plasmon_eV": 13.82, "interband_onset_eV": null, "reflectance_percent": {"450 nm": 25, "550 nm": 54, "633 nm": 64, "650 nm": 65}, "permittivity_at_633_nm": {"ε1": -7.3, "ε2": 8.1}, "dip_in_reflectance": {"wavelength_nm": 420, "reflectance_percent": 22}, "interband_ε2": {"0.5 eV": 82, "0.75 eV": 48, "1 eV": 35, "1.25 eV": 24, "1.5 eV": 14, "2 eV": 7.6, "3 eV": 4.8, "5 eV": 7.0}, "plasmonic_quality_−ε1/ε2_at_633_nm": 0.9, "colour_CIELAB": {"L*": 78, "a*": 0, "b*": 32, "C*": 32}, "sunlight_absorbed_by_an_opaque_piece_percent": 39, "daylight_through_a_10_nm_film_percent": 54, "width_of_hyperbolic_range_eV": 0.0, "absorption_of_a_small_sphere_in_water_um2_per_um3": {"400 to 700 nm": 32, "700 to 1350 nm": 5.6}, "mean_interband_ε2_from_800_to_2500_nm": 38}, "ground_state": {"method": "r²SCAN", "program": "dft", "energy_above_hull_meV_per_atom": 48, "magnetic_order": "none"}, "notes_on_the_results": {"notes": ["The free electrons' plasma energy is 3.99 eV (4.6 across c and 2.4 along c). The plasmon is given for light polarised across c, where the crystal conducts best. That polarisation's ε₁ first rises through zero at 2.53 eV, but with an ε₂ of 4.2 that is too damped to count as a plasmon. With such a loss a zero counts only if its width is under a fifth of its energy, and this one's width is 0.66 eV. The lowest zero that is sharp, or has little loss, is the plasmon at 13.82 eV. By axis, the lowest plasmons are: none under 8 eV (a zero at 2.53 eV is too damped) across c and 2.77 eV (a zero at 0.32 eV is too damped) along c.", "Up to 8 eV, the mean ε₂ of the transitions between bands has a local peak of 8.1 at 3.6 eV. For light polarised across c, the ε₂ of the transitions between bands is already over 1 at 0.3 eV, the lowest energy that is looked at, so no onset is given. A clear window, in which it stays under 1 just above the plasmon, is looked for only where the plasmon lies under 5 eV.", "At 633 nm, depending on the polarisation, it reflects 64% across c and 62% along c, a contrast of 2 points.", "Between 0.5 and 5 eV, a small sphere of it in water absorbs with its most prominent peak at 2.40 eV, where its cross-section for each volume is 52 μm² per μm³ and ε is −1.9 + 4.2i for the polarisation that absorbs most. The sphere's plasmon needs ε₁ near −3.5 and a small ε₂.", "From 6.47 eV to 7.25 eV, ε₁ is negative for one polarisation and positive for another, and that is the widest of several such stretches. But to count as hyperbolic it has to be larger in size than ε₂ in both, and no such range is 0.05 eV wide. Within that stretch it comes nearest at 6.67 eV, where ε is −0.27 + 4.6i across c and 0.28 + 4.9i along c."]}, "run_times": {"this_property": ["r²SCAN single point with independent-particle optics (10 atoms, 294 k-points, 147-point k-mesh for the optics, 166 bands, k·p interpolation between the k-points): 1.8 min on 4 vCPUs (AMD EPYC)."]}}